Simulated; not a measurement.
{"material": "amorphous SiO₂/largely crystalline HfO₂ with an oxide layer of Ra", "family": "dipole layers between amorphous silica and largely crystalline hafnia", "design": {"dopant": "Ra", "codopant": null, "share": 50}, "added_cations_1e14_per_cm2": {"Ra": 7.26}, "method": "Learned potentials made this structure. NEP89 quenched the two films, and PET-MAD relaxed them, and then, with every mass set to 25 u, melted the middle of the stack at 5000 K, held it at 3200 K for 4.5 ps, cooled it to 1400 K in 9 ps and then to 100 K, and relaxed it. r²SCAN at 500 eV (PAW, Γ point, dipole correction) then relaxed it for up to 12 steps, towards 0.12 eV/Å. Atoms tagged 0 stayed where the potentials put them, and those tagged 2 moved as one body. The undoped stacks' and crystalline oxides' values were calculated beforehand in the DFT code, with the same PAW files. A threshold shift is the vacuum step of a blank, which is the same stack with a layer of HfO₂, less this stack's.", "check_against_measurements": "This method missed its check: for six elements, differences between mean shifts were 0.32 V off, where 0.25 was allowed and predicting no change gives 0.44. That supports a large change's direction, and not its size. The other quantities are unchecked. No measured shift was compared for Ra.", "limits": "There is no silicon channel, gate metal or fixed charge, and the layer was put at the interface by hand. The potentials have no explicit long-range electrostatics. PET-MAD's energies favour large dipoles more than r²SCAN's do, so it probably exaggerates differences between layers. The slab's free faces can set its gap. The melt's height is fixed by an assumed volume for each oxide, which the added thickness mostly repeats.", "note": "This is one small glass. Its step scatters from glass to glass by 0.6 to 1.2 V, depending on the layer, so only the mean of many is a prediction. A state's shares are as the DFT code divides it among the atoms, and another division would give other shares.", "zero_of_the_shifts": "The blank only adds HfO₂ to HfO₂, which should shift nothing, yet its vacuum step lies 0.26 ± 0.05 V from that of the stack with no layer, for an unknown cause. So the zero of these shifts is unsure by about that much, and those from the blank were mostly more negative than the measured ones.", "threshold_shift_of_all_cells_V": {"mean": -1.057, "standard_error": 0.083, "cells": 127, "mean_from_the_stack_with_no_layer": -0.793}, "r2SCAN": {"vacuum_step_hafnia_less_silica_eV": -1.699, "slab_gap_eV": 3.552, "highest_filled_state_shares": {"O": 0.91, "Si": 0.0, "Hf": 0.04, "Ra": 0.05}, "lowest_empty_state_shares": {"O": 0.39, "Si": 0.0, "Hf": 0.61, "Ra": 0.0}, "threshold_shift_V": 0.693, "largest_force_left_eV_per_angstrom": 1.7, "dopants": {"Ra": {"effective_coordination_number": 5.89, "oxygen_bond_angstrom": 2.799, "share_of_its_oxygens_on_Si": 0.34, "share_of_its_oxygens_on_Hf": 0.66}}, "Si_O_Si_bridges": 45, "oxygens_on_one_Si": 6, "O_O_bonds": 0}, "structure_from_the_learned_potentials": {"cell_angstrom": [10.5, 10.5, 30.0], "elements": "O Si O Si O O O O O O Si O Si O O O O Si O Si O O O Si O O Si O O O O Si Si Si O O Si O Si O O O O O O O Si Si Si O Si O Si Si O Si O O O O Si O Si Si O O O O O O Si O O Hf O O Hf Hf Hf Hf O Hf O O Hf O Hf Hf Hf Hf O Hf O O O Hf O O Hf Hf O O O O O O O O O O O Hf Hf O O O O O Hf O Hf Hf O Hf Hf O O O Hf O O O O O O O Hf O O O O O O O Ra Ra O Ra O O O Ra O Ra O O O Ra Ra Ra", "tags": "0111001110100100101001000110011000001110001100011101000001111011111110112112122221121222211112211221122221221212112122212112111222211211111212111111111111111111", "positions_angstrom": [[3.092, 1.121, 7.585], [2.638, 5.339, 11.593], [5.274, 5.737, 9.967], [4.074, 8.173, 12.4], [2.183, 6.984, 5.794], [3.866, 6.94, 7.834], [1.294, 2.056, 9.628], [2.627, 7.251, 12.156], [3.72, 0.967, 10.746], [9.058, 6.115, 8.503], [2.945, 10.0, 10.599], [5.565, 9.463, 7.426], [1.804, 0.98, 8.55], [0.41, 4.676, 9.601], [3.583, 2.873, 5.771], [0.832, 9.074, 6.432], [8.421, 9.481, 11.883], [8.568, 6.41, 6.993], [2.165, 10.045, 9.211], [7.041, 9.083, 7.988], [3.903, 4.361, 8.068], [2.462, 3.736, 11.085], [1.005, 6.893, 8.105], [4.42, 4.039, 6.554], [9.868, 6.897, 6.103], [3.989, 8.979, 13.752], [7.56, 10.069, 10.719], [9.535, 0.22, 5.424], [8.294, 2.97, 8.053], [1.322, 5.306, 12.6], [6.161, 0.214, 11.303], [8.001, 0.454, 5.957], [0.483, 0.132, 6.159], [3.167, 1.306, 5.98], [6.786, 10.088, 5.219], [8.024, 4.979, 6.37], [1.016, 3.42, 10.426], [5.403, 7.239, 12.264], [6.979, 3.349, 11.981], [7.524, 7.674, 7.234], [7.779, 2.079, 5.778], [0.487, 0.898, 7.606], [7.136, 8.984, 9.578], [5.45, 2.718, 11.606], [7.997, 10.326, 7.486], [5.934, 3.531, 6.76], [3.774, 6.914, 6.19], [7.688, 2.22, 9.382], [5.309, 1.41, 10.638], [4.089, 5.101, 12.314], [7.532, 3.424, 6.702], [6.686, 4.948, 12.199], [3.947, 5.738, 8.941], [5.308, 9.598, 5.83], [4.627, 8.132, 5.478], [0.841, 7.464, 6.581], [4.285, 0.281, 5.412], [8.372, 0.852, 9.987], [0.247, 8.236, 13.13], [4.081, 8.936, 10.938], [1.107, 7.976, 11.842], [4.343, 5.45, 5.726], [0.053, 6.237, 9.242], [5.423, 5.758, 11.602], [7.516, 2.5, 13.196], [6.064, 1.818, 9.245], [1.676, 9.578, 11.577], [2.772, 5.944, 10.047], [0.338, 7.207, 10.59], [1.712, 0.873, 5.347], [0.404, 4.015, 13.111], [7.815, 3.288, 10.591], [3.702, 3.164, 22.774], [1.143, 8.202, 18.956], [8.353, 5.132, 16.652], [8.902, 8.411, 24.729], [6.618, 10.141, 20.629], [10.199, 3.16, 24.357], [2.288, 8.412, 23.256], [4.951, 3.16, 24.358], [6.423, 10.16, 22.967], [1.841, 1.516, 17.626], [0.548, 10.352, 19.161], [8.952, 6.659, 22.771], [3.358, 10.339, 20.339], [8.902, 1.413, 24.729], [10.199, 6.659, 24.357], [10.2, 10.159, 24.358], [7.536, 1.41, 23.253], [9.252, 6.498, 20.633], [7.372, 8.396, 21.18], [4.188, 3.068, 20.671], [9.603, 4.595, 13.806], [8.951, 10.159, 22.772], [3.653, 8.413, 24.732], [9.422, 10.22, 17.52], [0.519, 5.461, 16.569], [3.653, 4.917, 24.733], [2.287, 4.913, 23.257], [9.884, 4.967, 18.045], [10.163, 1.868, 20.723], [0.844, 4.91, 24.779], [3.653, 1.413, 24.731], [8.903, 4.912, 24.73], [1.174, 6.662, 22.968], [0.369, 6.382, 19.237], [8.953, 3.16, 22.771], [6.096, 8.409, 24.777], [7.68, 4.973, 21.215], [6.424, 3.16, 22.968], [0.675, 3.243, 18.328], [4.95, 10.159, 24.358], [6.731, 4.935, 17.868], [5.483, 4.06, 19.566], [6.095, 1.41, 24.78], [5.4, 6.367, 17.606], [1.174, 3.16, 22.97], [1.174, 10.162, 22.969], [7.537, 4.91, 23.253], [5.1, 9.331, 19.685], [2.286, 1.412, 23.257], [8.477, 3.207, 20.613], [2.702, 7.549, 17.961], [7.536, 8.411, 23.254], [9.762, 10.355, 20.736], [2.583, 4.513, 21.041], [7.612, 1.384, 21.177], [3.702, 10.161, 22.773], [4.95, 6.659, 24.357], [6.423, 6.66, 22.966], [3.703, 6.663, 22.773], [2.975, 2.764, 19.083], [10.136, 8.372, 20.668], [0.845, 8.41, 24.781], [7.821, 0.089, 16.496], [3.068, 0.066, 18.375], [1.192, 3.178, 20.331], [2.435, 8.638, 20.783], [3.148, 2.02, 16.319], [0.845, 1.41, 24.781], [10.107, 4.502, 20.527], [6.095, 4.909, 24.779], [8.252, 6.183, 18.977], [5.018, 1.194, 20.599], [5.685, 1.477, 17.663], [2.952, 4.926, 17.116], [2.368, 1.515, 21.151], [8.593, 2.822, 15.428], [1.238, 2.977, 14.018], [0.035, 3.131, 11.708], [0.205, 0.936, 16.611], [3.613, 2.188, 13.683], [10.297, 8.486, 17.378], [9.544, 6.936, 14.949], [8.282, 10.261, 19.353], [8.233, 3.402, 18.659], [6.018, 3.601, 16.609], [4.958, 6.771, 20.392], [10.07, 0.448, 12.834], [4.459, 8.554, 16.416]]}, "structure_after_r2SCAN": {"cell_angstrom": [10.5, 10.5, 30.0], "elements": "O Si O Si O O O O O O Si O Si O O O O Si O Si O O O Si O O Si O O O O Si Si Si O O Si O Si O O O O O O O Si Si Si O Si O Si Si O Si O O O O Si O Si Si O O O O O O Si O O Hf O O Hf Hf Hf Hf O Hf O O Hf O Hf Hf Hf Hf O Hf O O O Hf O O Hf Hf O O O O O O O O O O O Hf Hf O O O O O Hf O Hf Hf O Hf Hf O O O Hf O O O O O O O Hf O O O O O O O Ra Ra O Ra O O O Ra O Ra O O O Ra Ra Ra", "tags": "0111001110100100101001000110011000001110001100011101000001111011111110112112122221121222211112211221122221221212112122212112111222211211111212111111111111111111", "positions_angstrom": [[3.092, 1.121, 7.585], [2.574, 5.422, 11.558], [5.266, 5.697, 9.953], [4.07, 8.184, 12.268], [2.183, 6.984, 5.794], [3.866, 6.94, 7.834], [1.343, 2.11, 9.579], [2.6, 7.251, 12.116], [3.671, 0.916, 10.747], [9.058, 6.115, 8.503], [2.889, 9.959, 10.577], [5.565, 9.463, 7.426], [1.804, 0.98, 8.55], [0.4, 4.71, 9.634], [3.583, 2.873, 5.771], [0.832, 9.074, 6.432], [8.367, 9.515, 11.967], [8.568, 6.41, 6.993], [2.084, 10.038, 9.201], [7.041, 9.083, 7.988], [3.903, 4.361, 8.068], [2.473, 3.803, 11.06], [1.005, 6.893, 8.105], [4.42, 4.039, 6.554], [9.868, 6.897, 6.103], [3.968, 9.078, 13.544], [7.56, 10.078, 10.742], [9.535, 0.22, 5.424], [8.294, 2.97, 8.053], [1.235, 5.366, 12.508], [6.108, 0.152, 11.248], [8.001, 0.454, 5.957], [0.483, 0.132, 6.159], [3.167, 1.306, 5.98], [6.786, 10.088, 5.219], [8.024, 4.979, 6.37], [1.034, 3.436, 10.418], [5.424, 7.254, 12.175], [6.939, 3.332, 11.864], [7.524, 7.674, 7.234], [7.779, 2.079, 5.778], [0.487, 0.898, 7.606], [7.202, 8.973, 9.575], [5.399, 2.689, 11.58], [7.997, 10.326, 7.486], [5.934, 3.531, 6.76], [3.774, 6.914, 6.19], [7.638, 2.214, 9.356], [5.256, 1.364, 10.634], [4.014, 5.179, 12.326], [7.532, 3.424, 6.702], [6.601, 4.908, 12.188], [3.947, 5.738, 8.941], [5.308, 9.598, 5.83], [4.627, 8.132, 5.478], [0.841, 7.464, 6.581], [4.285, 0.281, 5.412], [8.33, 0.87, 9.99], [0.244, 8.177, 13.225], [4.026, 8.854, 10.768], [1.05, 8.002, 11.891], [4.343, 5.45, 5.726], [0.042, 6.264, 9.259], [5.361, 5.737, 11.586], [7.572, 2.435, 12.949], [6.018, 1.788, 9.232], [1.644, 9.581, 11.591], [2.767, 5.991, 10.015], [0.287, 7.251, 10.595], [1.712, 0.873, 5.347], [0.11, 4.227, 12.976], [7.72, 3.364, 10.472], [2.319, 3.505, 22.16], [-0.253, 8.628, 18.401], [6.976, 5.626, 15.996], [7.52, 8.752, 24.115], [5.212, 10.427, 20.004], [8.817, 3.5, 23.743], [0.905, 8.753, 22.642], [3.569, 3.501, 23.745], [5.04, 10.501, 22.353], [0.703, 1.637, 16.991], [-1.065, 10.833, 18.49], [7.569, 7.0, 22.157], [2.003, 10.605, 19.906], [7.52, 1.754, 24.115], [8.816, 7.0, 23.743], [8.818, 10.5, 23.744], [6.154, 1.751, 22.639], [7.724, 6.99, 19.992], [6.073, 8.73, 20.563], [2.784, 3.351, 20.007], [9.16, 4.889, 13.133], [7.569, 10.5, 22.158], [2.271, 8.754, 24.118], [8.164, 10.566, 16.878], [-0.863, 5.84, 16.018], [2.27, 5.258, 24.119], [0.904, 5.254, 22.643], [8.472, 5.466, 17.458], [8.762, 2.266, 20.112], [-0.539, 5.251, 24.165], [2.27, 1.754, 24.118], [7.52, 5.252, 24.116], [-0.208, 7.003, 22.354], [-1.16, 6.868, 18.685], [7.57, 3.501, 22.157], [4.713, 8.75, 24.163], [6.297, 5.323, 20.616], [5.042, 3.5, 22.354], [-0.69, 3.574, 17.614], [3.568, 10.5, 23.744], [5.327, 5.306, 17.085], [4.065, 4.335, 18.921], [4.712, 1.751, 24.166], [3.993, 6.701, 16.92], [-0.209, 3.501, 22.356], [-0.209, 10.503, 22.355], [6.155, 5.251, 22.64], [3.681, 9.622, 19.106], [0.904, 1.752, 22.643], [7.09, 3.6, 19.969], [1.292, 7.656, 17.685], [6.154, 8.752, 22.64], [8.215, 10.794, 20.086], [1.198, 4.788, 20.35], [6.304, 1.664, 20.542], [2.319, 10.502, 22.159], [3.568, 7.0, 23.743], [5.04, 7.0, 22.352], [2.32, 7.004, 22.159], [1.62, 2.944, 18.376], [8.721, 8.846, 20.058], [-0.538, 8.751, 24.167], [6.685, 0.822, 15.865], [1.307, -0.004, 18.031], [-0.223, 3.503, 19.575], [1.021, 8.953, 20.382], [2.26, 1.415, 15.847], [-0.538, 1.75, 24.167], [8.697, 4.858, 19.786], [4.712, 5.25, 24.165], [6.738, 6.575, 18.374], [3.66, 1.488, 20.075], [4.708, 1.86, 17.199], [1.575, 5.257, 16.274], [0.986, 1.843, 20.528], [8.075, 3.284, 15.132], [0.749, 3.472, 14.294], [0.11, 3.055, 11.709], [-0.878, 1.084, 15.869], [3.433, 2.755, 13.726], [8.991, 8.825, 16.727], [8.41, 7.192, 13.932], [6.749, 10.568, 18.638], [6.77, 3.758, 18.014], [4.522, 3.964, 15.839], [3.218, 6.988, 19.591], [10.036, 0.597, 13.069], [2.967, 9.049, 16.148]]}, "run_times": ["melt and quench of 2 cells with the learned potential PET-MAD, 64 runs (160 atoms): 1,939 to 7,159 s each on 4 vCPUs (AMD EPYC, Intel Xeon).", "r²SCAN relaxation, 127 runs (160 atoms): 325 to 2,593 s each on 16 vCPUs (AMD EPYC, Intel Xeon).", "HSE06 single point, 4 runs (160 atoms): 514 to 801 s each on 16 vCPUs (AMD EPYC, Intel Xeon)."]}